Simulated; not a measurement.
{"formula": "ZnAl2Te4", "space_group": "I-4", "property": "large polarons", "method": {"name": "r²SCAN+rVV10, by Fröhlich's model and Feynman's solution of it, from the band masses, the Born charges and the vibrations at Γ, with the response to a field in r²SCAN", "program": "dft", "known_error": "In our tests on six simple semiconductors and halides, the electrons' coupling lay within 20% of the value that follows from measurements in five (listed by Devreese, arXiv:cond-mat/0004497) and was half of it in CuCl (whose measured phonon we took from memory), and holes, edges of d or f bands and compounds of Pb, Bi or Po weren't tested."}, "notes": ["Spin–orbit coupling is left out. Where an edge is made of the levels of Te, other than s levels, it can change that carrier's mass severalfold, and the other values change with the mass.", "Masses are in electron masses, at the polar phonons' energy from each band edge, and α is the Fröhlich coupling. The model leaves out short-range forces, which can trap a carrier whatever its α.", "Here k is in the reciprocal vectors of the cell that is given.", "The remaining notes are on the crystal's structure and ground state.", "The gap in r²SCAN+rVV10 is typically 20 to 30% too narrow, by our tests.", "With spin–orbit coupling a gap in r²SCAN+rVV10 is usually too narrow, so it needn't be nearer the real one than the gap without."], "structure": {"cell": {"a": 6, "c": 11.829}, "sites": [["Zn", "2a", 0, 0, 0], ["Al", "2b", 0, 0, 0.5], ["Al", "2c", 0, 0.5, 0.25], ["Te", "8g", 0.2349, 0.2617, 0.6328]], "relaxed_in": "r²SCAN+rVV10", "starting_structure": "a calculated one from the Materials Project"}, "values": {"electron_frohlich_coupling": 0.414, "electron_polaron_binding_meV": 13, "electron_polaron_mass_m_e": 0.4, "hole_frohlich_coupling": 0.573, "hole_polaron_binding_meV": 18, "hole_polaron_mass_m_e": 0.68, "mean_longitudinal_polar_phonon_meV": 31}, "ground_state": {"method": "r²SCAN+rVV10", "program": "dft", "energy_above_hull_meV_per_atom": 0, "magnetic_order": "none"}, "notes_on_the_results": {"notes": ["ε∞ is 7.37 and ε₀ is 9.66, and 1/ε∞ − 1/ε₀, as a mean over directions, is 0.0321. The longitudinal polar modes that screen most lie between 21 and 42 meV.", "Electrons, at the zone-boundary point k = (0, 0, 1): the conductivity mass is 0.37, and α uses ⟨√m⟩² = 0.36. Summed over the polar modes, α is 0.41, and with a mean phonon of 31 meV the length √(ħ/2mω) is 18.5 Å. The polaron is bound by 12.9 meV, and its mass is 0.40. Another valley at the zone-boundary point k = (0.5, 0.5, 0), 0.11 eV further from the gap, is left out.", "Holes, at Γ: the conductivity mass is 0.60, and α uses ⟨√m⟩² = 0.69, over 2 bands. Summed over the polar modes, α is 0.57, and with a mean phonon of 31 meV the length √(ħ/2mω) is 13.3 Å. The polaron is bound by 17.9 meV, and its mass is 0.68. With the band's anisotropy, the coupling adds to the polaron's mass, to first order, as α = 0.71 would in a round band. By direction and band, the masses run from about 0.14 to 6.3 or more, so one mass stands for them only roughly.", "Each band within 0.12 eV of an edge is calculated out to 0.4 Å⁻¹ from it, and interpolated smoothly between the calculated directions. The conductivity mass is from the carriers' mean squared speed in those bands, by Boltzmann's weights. Their kT is set to two fifths of the phonons' energy, so that a parabolic band's current would be carried at that energy.", "For the coupling and the range of masses, a band is taken as a parabola in each direction, which understates α and the polaron's mass where it flattens further out. Where it doesn't reach the phonons' energy, the parabola is fitted where it comes nearest to that, and is rough. In the coupling, a split-off band counts by its Boltzmann factor at 300 K, or is left out if it's over 0.04 eV away and flat in some direction. A polaron's mass is the conductivity mass times the factor that Feynman's whole solution gives for the ellipsoid that best fits its band."]}, "run_times": {"this_property": ["r²SCAN+rVV10 finite-difference Γ-point phonons with their ground state (7 atoms, 75 k-points): 41 s on 16 vCPUs (AMD EPYC).", "r²SCAN DFPT permittivity and Born charges with their ground state (7 atoms, 75 k-points, 7×7×7 k-mesh for the density and further k-points of its own for the field's response): 25 s on 16 vCPUs (AMD EPYC).", "r²SCAN+rVV10 single point with band energies, 6 runs (7 atoms, 4×4×4 k-mesh): from 10 s (bands at 5 k-points) to 33 s (bands at 169 k-points) on 4 vCPUs, summing to 2.0 min.", "Together these used 25 vCPU-minutes."]}}